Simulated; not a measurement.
{"material": "amorphous Nb₀.₉Ga₀.₁O₂.₄ on monolayer WS₂", "family": "amorphous insulators on monolayer channels", "design": {"channel": "WS2", "host": "Nb", "guest": "Ga", "share": 0.1, "nitrogen": 0}, "what": "one periodic stack of amorphous Nb₀.₉Ga₀.₁O₂.₄ and monolayer WS₂, with two interfaces", "formula": "Ga3Nb29W12H8O81S24", "method": "A stack is periodic, with one perfect trigonal prismatic sheet of 12 formula units between the two faces of a film of the insulator. The film was melted and quenched alone by the learned potential PET-MAD, with every mass set to 25 u, and four hydrogens on each face, which extra anions balance (two H₂O in an oxide). Restraints kept it within 21 Å, the anions apart, and each hydrogen on an anion near its face. That potential, with D3's dispersion, laid the sheet on the film and set the stack's height. Then r²SCAN+rVV10 relaxed its atoms for up to about eight steps at Γ, and r²SCAN at one other k-point lined up the sheet and the film's middle by the potentials at their atoms. The insulator's edges are medians over 6 cells of the glass alone, which PET-MAD quenched and r²SCAN relaxed. They are from PBE0 with 1/ε∞ of exact exchange, in one snapshot of PET-MAD's zero-point and 300 K vibrations. The sheet is cut from the 2H crystal, as r²SCAN+rVV10 relaxes that. Its edges are the free sheet's in HSE06, each moved as spin–orbit coupling moves r²SCAN's. The code is our DFT code, but for the crystal, the spin–orbit shifts and the glass's ε∞, which are VASP's.", "check_against_measurements": {"summary": "This method failed its check, against 20 barriers for holes by photoemission on MoS₂ and WS₂ of one or more layers. A change of insulator was 1.31 eV off (root mean square), where 0.5 was allowed and predicting no change gives 1.28. The values were 1.0 eV off, and the worst, one each of TiO₂ and ZnO, 2.5 eV. Three changes of channel on silica were 0.95 eV off, against 0.57. Six conduction edges by internal photoemission were from 0.4 eV too low to 1.4 eV too high. These figures are from before hydrogen was tethered to the anions in the melt. The channel's gap, which the barrier for electrons subtracts, is unchecked, as are the density, the permittivity and the bonds.", "properties": {}}, "caveats": ["The barriers rest on the dipoles of the film's faces, which the potential and the assumed amount of hydrogen set, and the standard errors leave that out. The potential feels no long-range field, and nothing keeps a film unpolarised. So a stack's barriers are for the film's middle, between faces whose own can differ by 2 eV. An insulator that is grown on a sheet may meet it quite differently, and its screening of the sheet's gap isn't included.", "A stack has a gap if r²SCAN gives it over 0.3 eV at its one k-point. The others are averaged in, and the mean is unsound if they are the majority.", "By our own rule, a cell is partly crystallised if its cations' strongest Bragg peak is over half a perfect crystal's. Glassy ones have 0.15 to 0.4 of it, and some lie between.", "The hybrid's gaps of these glasses can miss those of real films by about 2 eV either way. Silica's is 9.9 eV against a measured 8.9 (Afanas'ev and Stesmans, 2000).", "The quick quench leaves defects in some films, such as molecules of water, or silicon with under four anions."], "this_stack": {"electron_barrier_ev": 0.278, "hole_barrier_ev": 3.041, "r2scan_gap_at_one_k_point_ev": 1.552}, "mean_of_all_stacks": {"electron_barrier_ev": -0.02, "hole_barrier_ev": 3.338, "percent_with_a_gap": 100.0}, "partly_crystallised": false, "strongest_bragg_peak_of_the_cations": 0.246, "closest_pair_across_without_hydrogen": {"atoms": "S–O", "angstrom": 2.95}, "hydrogens_on_no_anion": 0, "oxygens_with_two_or_more_hydrogens": 1, "quench_ps": 14.7, "structure_from_learned_potential": {"lattice_angstrom": [[10.97, 0.0, 0.0], [-5.485, 9.5, 0.0], [0.0, 0.0, 24.058]], "sites_fractional": [["W", 0.1579, 0.6433, 0.058], ["S", 0.8262, 0.311, 0.9927], ["S", 0.8256, 0.3118, 0.1224], ["W", 0.326, 0.9783, 0.0588], ["S", 0.9931, 0.6452, 0.9928], ["S", 0.9927, 0.6444, 0.1232], ["W", 0.1591, 0.1444, 0.0591], ["S", 0.8256, 0.8103, 0.9938], ["S", 0.826, 0.8119, 0.1233], ["W", 0.3253, 0.4769, 0.059], ["S", 0.9935, 0.1446, 0.9935], ["S", 0.9917, 0.1448, 0.1235], ["W", 0.4939, 0.8118, 0.0583], ["S", 0.1598, 0.4773, 0.9933], ["S", 0.1583, 0.4778, 0.1233], ["W", 0.493, 0.3112, 0.0585], ["S", 0.1595, 0.9789, 0.9939], ["S", 0.159, 0.9774, 0.1235], ["W", 0.6597, 0.6437, 0.0586], ["S", 0.3256, 0.3107, 0.9941], ["S", 0.3265, 0.3109, 0.1238], ["W", 0.8264, 0.9781, 0.058], ["S", 0.4919, 0.6435, 0.9947], ["S", 0.4935, 0.6455, 0.1232], ["W", 0.6597, 0.1445, 0.0576], ["S", 0.3264, 0.8109, 0.9943], ["S", 0.3259, 0.8102, 0.1224], ["W", 0.826, 0.4782, 0.0577], ["S", 0.492, 0.1443, 0.9932], ["S", 0.4944, 0.145, 0.1226], ["W", 0.9929, 0.811, 0.0584], ["S", 0.6582, 0.4774, 0.9931], ["S", 0.66, 0.4775, 0.1232], ["W", 0.9922, 0.311, 0.0581], ["S", 0.6597, 0.9773, 0.9928], ["S", 0.6601, 0.9784, 0.1224], ["Nb", 0.7397, 0.2375, 0.2877], ["O", 0.0597, 0.4066, 0.4349], ["O", 0.4648, 0.3218, 0.3844], ["Nb", 0.6669, 0.2586, 0.5331], ["Nb", 0.1146, 0.0801, 0.4896], ["O", 0.9201, 0.1333, 0.6471], ["O", 0.4895, 0.0794, 0.8139], ["O", 0.7737, 0.1557, 0.232], ["O", 0.3006, 0.6397, 0.5176], ["O", 0.2084, 0.2787, 0.4636], ["O", 0.7758, 0.0065, 0.7665], ["Nb", 0.1739, 0.572, 0.5832], ["O", 0.2731, 0.0839, 0.4403], ["Nb", 0.8846, 0.031, 0.3644], ["O", 0.1016, 0.5446, 0.3034], ["O", 0.299, 0.6506, 0.6408], ["Nb", 0.8807, 0.5151, 0.7589], ["Nb", 0.3584, 0.8576, 0.8031], ["Nb", 0.4114, 0.4905, 0.2891], ["O", 0.5288, 0.2303, 0.7095], ["O", 0.7023, 0.4013, 0.7853], ["Nb", 0.3109, 0.2631, 0.7009], ["O", 0.6624, 0.9458, 0.3383], ["Nb", 0.8554, 0.2827, 0.4285], ["Nb", 0.5536, 0.4203, 0.4478], ["O", 0.2765, 0.9142, 0.8813], ["Nb", 0.6321, 0.7199, 0.5845], ["Nb", 0.0917, 0.5662, 0.3783], ["O", 0.1509, 0.2713, 0.7017], ["O", 0.4929, 0.3737, 0.844], ["O", 0.3548, 0.922, 0.6183], ["Nb", 0.1158, 0.4784, 0.798], ["O", 0.22, 0.0553, 0.5484], ["O", 0.8514, 0.2223, 0.3466], ["O", 0.4822, 0.9507, 0.2195], ["O", 0.7292, 0.5803, 0.4424], ["O", 0.5222, 0.8325, 0.5714], ["Nb", 0.4604, 0.8678, 0.5003], ["O", 0.2127, 0.8102, 0.2389], ["O", 0.5296, 0.8738, 0.8399], ["O", 0.4455, 0.5099, 0.4598], ["Nb", 0.6807, 0.2196, 0.6726], ["O", 0.8374, 0.1022, 0.4323], ["Nb", 0.3572, 0.9955, 0.2633], ["O", 0.9909, 0.9929, 0.7337], ["Nb", 0.2818, 0.9278, 0.4124], ["Nb", 0.3376, 0.0828, 0.6083], ["O", 0.226, 0.0439, 0.6771], ["O", 0.8288, 0.9153, 0.869], ["O", 0.0323, 0.4143, 0.6237], ["O", 0.5752, 0.0605, 0.5145], ["O", 0.8144, 0.4712, 0.6784], ["Ga", 0.2707, 0.1842, 0.3669], ["O", 0.8062, 0.8466, 0.3879], ["O", 0.7657, 0.4177, 0.2609], ["Nb", 0.9568, 0.2459, 0.5792], ["Nb", 0.6816, 0.8576, 0.8164], ["O", 0.9259, 0.6982, 0.7661], ["O", 0.2099, 0.8868, 0.7729], ["O", 0.8648, 0.2806, 0.5132], ["O", 0.6216, 0.6965, 0.7728], ["O", 0.2787, 0.5955, 0.4056], ["Ga", 0.2566, 0.6818, 0.264], ["O", 0.5242, 0.3101, 0.5114], ["Nb", 0.9433, 0.1482, 0.7263], ["Nb", 0.4648, 0.8358, 0.656], ["O", 0.2748, 0.3234, 0.3187], ["O", 0.4572, 0.4339, 0.7351], ["O", 0.9942, 0.8944, 0.4737], ["O", 0.779, 0.4581, 0.563], ["O", 0.9584, 0.4762, 0.8282], ["O", 0.0311, 0.7616, 0.6649], ["O", 0.3303, 0.1116, 0.2239], ["O", 0.9175, 0.0386, 0.2872], ["O", 0.3331, 0.5721, 0.2437], ["O", 0.3641, 0.7986, 0.3232], ["O", 0.2829, 0.0249, 0.3392], ["O", 0.7269, 0.7909, 0.5179], ["O", 0.8975, 0.4598, 0.3853], ["O", 0.7887, 0.6934, 0.6132], ["O", 0.289, 0.8656, 0.489], ["O", 0.5393, 0.1948, 0.6015], ["O", 0.0735, 0.0985, 0.3875], ["O", 0.2412, 0.6778, 0.8285], ["Ga", 0.8069, 0.7701, 0.4553], ["O", 0.4607, 0.9535, 0.4095], ["O", 0.6918, 0.2899, 0.4496], ["O", 0.072, 0.5321, 0.7334], ["O", 0.4027, 0.815, 0.7341], ["O", 0.8264, 0.2521, 0.7208], ["Nb", 0.4999, 0.2397, 0.7898], ["O", 0.2993, 0.4802, 0.8162], ["O", 0.0584, 0.6495, 0.5727], ["O", 0.4971, 0.5514, 0.5743], ["Nb", 0.5088, 0.8062, 0.3685], ["O", 0.5513, 0.1384, 0.2999], ["O", 0.5778, 0.66, 0.8706], ["O", 0.5972, 0.7805, 0.6603], ["O", 0.0271, 0.2776, 0.7884], ["Nb", 0.0747, 0.8811, 0.7234], ["O", 0.3103, 0.1743, 0.7728], ["O", 0.1415, 0.3974, 0.5412], ["O", 0.3601, 0.272, 0.6274], ["O", 0.1227, 0.7486, 0.394], ["O", 0.7687, 0.2259, 0.6015], ["O", 0.505, 0.6355, 0.3406], ["O", 0.597, 0.029, 0.6771], ["O", 0.5392, 0.799, 0.4485], ["O", 0.0019, 0.1201, 0.5391], ["Nb", 0.257, 0.4706, 0.4689], ["Nb", 0.4796, 0.518, 0.808], ["Nb", 0.8829, 0.5959, 0.6148], ["O", 0.546, 0.4708, 0.2497], ["H", 0.6204, 0.4461, 0.2536], ["H", 0.5834, 0.0063, 0.2236], ["H", 0.855, 0.4963, 0.25], ["H", 0.8786, 0.0749, 0.2596], ["H", 0.1761, 0.8764, 0.8789], ["H", 0.5397, 0.6517, 0.9077], ["H", 0.8234, 0.8603, 0.9013], ["H", 0.2919, 0.8771, 0.9159]]}, "structure_after_r2scan": {"lattice_angstrom": [[10.97, 0.0, 0.0], [-5.485, 9.5, 0.0], [0.0, 0.0, 24.058]], "sites_fractional": [["W", 0.1826, 0.6448, 0.0581], ["S", 0.8501, 0.3124, 0.992], ["S", 0.8498, 0.3132, 0.1225], ["W", 0.35, 0.9794, 0.0591], ["S", 0.0173, 0.6465, 0.9926], ["S", 0.0157, 0.6443, 0.1235], ["W", 0.1831, 0.1459, 0.0591], ["S", 0.8499, 0.8115, 0.9935], ["S", 0.8499, 0.8123, 0.1238], ["W", 0.3488, 0.478, 0.0589], ["S", 0.0171, 0.1453, 0.993], ["S", 0.0157, 0.146, 0.1238], ["W", 0.5179, 0.8133, 0.0587], ["S", 0.1835, 0.4787, 0.9928], ["S", 0.1814, 0.478, 0.1236], ["W", 0.5165, 0.3122, 0.0584], ["S", 0.1828, 0.9798, 0.9941], ["S", 0.1825, 0.9784, 0.1242], ["W", 0.6833, 0.6448, 0.0587], ["S", 0.3492, 0.3119, 0.9935], ["S", 0.3501, 0.3125, 0.1242], ["W", 0.8501, 0.9791, 0.0582], ["S", 0.5158, 0.6449, 0.9948], ["S", 0.5169, 0.6457, 0.124], ["W", 0.6838, 0.1458, 0.0575], ["S", 0.3506, 0.8125, 0.9939], ["S", 0.3499, 0.8109, 0.1234], ["W", 0.8497, 0.4789, 0.0574], ["S", 0.5156, 0.1453, 0.9929], ["S", 0.5192, 0.1464, 0.1231], ["W", 0.0169, 0.8121, 0.0587], ["S", 0.6819, 0.4785, 0.9927], ["S", 0.684, 0.4784, 0.1235], ["W", 0.0161, 0.3121, 0.0578], ["S", 0.6837, 0.9786, 0.9926], ["S", 0.6846, 0.9803, 0.1234], ["Nb", 0.7578, 0.2785, 0.2971], ["O", 0.0385, 0.4166, 0.4396], ["O", 0.4536, 0.3193, 0.3867], ["Nb", 0.6623, 0.2552, 0.534], ["Nb", 0.1039, 0.075, 0.4853], ["O", 0.9079, 0.1268, 0.6472], ["O", 0.4775, 0.0749, 0.8109], ["O", 0.7987, 0.2046, 0.241], ["O", 0.2884, 0.6378, 0.5173], ["O", 0.1906, 0.2767, 0.4587], ["O", 0.765, 0.0, 0.7652], ["Nb", 0.1641, 0.5682, 0.5836], ["O", 0.2599, 0.072, 0.4379], ["Nb", 0.8755, 0.0241, 0.3629], ["O", 0.099, 0.5562, 0.3009], ["O", 0.2894, 0.6506, 0.6409], ["Nb", 0.8698, 0.5132, 0.7593], ["Nb", 0.3502, 0.8546, 0.8016], ["Nb", 0.4055, 0.4962, 0.2894], ["O", 0.5151, 0.2303, 0.7082], ["O", 0.6893, 0.3979, 0.7832], ["Nb", 0.3005, 0.2591, 0.6992], ["O", 0.6519, 0.9412, 0.3418], ["Nb", 0.848, 0.2676, 0.4285], ["Nb", 0.5412, 0.4195, 0.4494], ["O", 0.276, 0.9092, 0.8821], ["Nb", 0.6202, 0.7163, 0.5837], ["Nb", 0.0749, 0.5609, 0.3757], ["O", 0.1409, 0.2674, 0.7006], ["O", 0.4776, 0.3669, 0.8433], ["O", 0.3506, 0.9232, 0.6124], ["Nb", 0.1029, 0.4746, 0.7984], ["O", 0.2149, 0.0565, 0.5443], ["O", 0.8515, 0.2051, 0.3505], ["O", 0.5083, 0.9667, 0.2275], ["O", 0.7201, 0.5736, 0.4422], ["O", 0.5119, 0.8287, 0.5708], ["Nb", 0.4422, 0.8655, 0.5001], ["O", 0.2326, 0.8369, 0.239], ["O", 0.5201, 0.8697, 0.8392], ["O", 0.4329, 0.508, 0.4625], ["Nb", 0.6697, 0.2207, 0.6726], ["O", 0.8405, 0.0918, 0.4363], ["Nb", 0.3819, 0.0193, 0.2646], ["O", 0.983, 0.9899, 0.7328], ["Nb", 0.2767, 0.9221, 0.406], ["Nb", 0.329, 0.0827, 0.6052], ["O", 0.2182, 0.0398, 0.6741], ["O", 0.8229, 0.9082, 0.8659], ["O", 0.0251, 0.4092, 0.6237], ["O", 0.5588, 0.0569, 0.5176], ["O", 0.8049, 0.4685, 0.6778], ["Ga", 0.263, 0.1854, 0.3661], ["O", 0.794, 0.8371, 0.3857], ["O", 0.7605, 0.4454, 0.2645], ["Nb", 0.9502, 0.2389, 0.5792], ["Nb", 0.6706, 0.8511, 0.8159], ["O", 0.9152, 0.6958, 0.7662], ["O", 0.1997, 0.884, 0.7727], ["O", 0.8524, 0.261, 0.5146], ["O", 0.6018, 0.6916, 0.7707], ["O", 0.2585, 0.5813, 0.4023], ["Ga", 0.2592, 0.7, 0.2663], ["O", 0.5176, 0.3055, 0.5104], ["Nb", 0.9305, 0.1438, 0.7265], ["Nb", 0.4577, 0.8365, 0.6536], ["O", 0.2693, 0.3261, 0.3183], ["O", 0.444, 0.4272, 0.7358], ["O", 0.9781, 0.8904, 0.4741], ["O", 0.7744, 0.4538, 0.562], ["O", 0.9462, 0.474, 0.8284], ["O", 0.0201, 0.7563, 0.6653], ["O", 0.3623, 0.1374, 0.2241], ["O", 0.9047, 0.0374, 0.2857], ["O", 0.3358, 0.5902, 0.2471], ["O", 0.349, 0.8086, 0.332], ["O", 0.2854, 0.0328, 0.338], ["O", 0.7112, 0.7804, 0.5161], ["O", 0.8779, 0.4316, 0.371], ["O", 0.7773, 0.6879, 0.6119], ["O", 0.2708, 0.8562, 0.485], ["O", 0.5335, 0.1991, 0.6022], ["O", 0.066, 0.0898, 0.3862], ["O", 0.2305, 0.674, 0.8263], ["Ga", 0.793, 0.7638, 0.4535], ["O", 0.46, 0.9584, 0.4146], ["O", 0.6917, 0.2852, 0.4502], ["O", 0.0575, 0.524, 0.7331], ["O", 0.3937, 0.8157, 0.7322], ["O", 0.8153, 0.248, 0.7203], ["Nb", 0.4846, 0.2356, 0.7889], ["O", 0.2856, 0.4749, 0.8172], ["O", 0.05, 0.6471, 0.5731], ["O", 0.4835, 0.5477, 0.5753], ["Nb", 0.4989, 0.8029, 0.3717], ["O", 0.5692, 0.1632, 0.3062], ["O", 0.573, 0.6556, 0.8693], ["O", 0.5901, 0.7817, 0.6595], ["O", 0.0155, 0.2732, 0.7874], ["Nb", 0.0671, 0.8799, 0.7228], ["O", 0.295, 0.1647, 0.7706], ["O", 0.1348, 0.3942, 0.541], ["O", 0.3472, 0.2688, 0.6251], ["O", 0.1058, 0.7409, 0.3935], ["O", 0.761, 0.2231, 0.6029], ["O", 0.4948, 0.6328, 0.3445], ["O", 0.584, 0.0294, 0.6765], ["O", 0.5229, 0.791, 0.4505], ["O", 0.0026, 0.1194, 0.5402], ["Nb", 0.2442, 0.468, 0.4684], ["Nb", 0.4655, 0.5138, 0.8082], ["Nb", 0.8741, 0.5938, 0.6145], ["O", 0.5431, 0.4845, 0.2499], ["H", 0.6212, 0.4634, 0.2549], ["H", 0.6091, 0.027, 0.2318], ["H", 0.842, 0.5276, 0.25], ["H", 0.8841, 0.0957, 0.2609], ["H", 0.1755, 0.8718, 0.8826], ["H", 0.543, 0.6463, 0.9078], ["H", 0.8278, 0.8547, 0.897], ["H", 0.2976, 0.8727, 0.9154]]}, "definitions": "The barrier for holes is the channel's valence edge less the insulator's, and that for electrons is the insulator's conduction edge less the channel's. By our own rule, the glass's valence edge passes over one filled level for every 20 anions, which in oxides usually puts it 0.2 to 0.7 eV under the highest, and with nitrogen can put it further. Its conduction edge passes over up to as many empty levels that are spread over fewer than ten atoms.", "run_times": ["r²SCAN and HSE06 on the channel in our DFT code, 2 runs (3 to 12 atoms): 22 to 28 s each on 16 vCPUs (AMD EPYC, Intel Xeon).", "melt, quench and vibrations of the glass with PET-MAD, 6 runs (102 atoms): 2,081 to 2,597 s each on 4 vCPUs (AMD EPYC).", "r²SCAN relaxation of the glass in our DFT code, 6 runs (102 atoms): 242 to 1,016 s each on 16 vCPUs (AMD EPYC, Intel Xeon).", "levels of the glass in our DFT code, once with HSE06 and twice with dielectric-dependent PBE0, 6 runs (102 atoms): 358 to 429 s each on 16 vCPUs (AMD EPYC).", "melt and quench of the film with PET-MAD, 16 runs (121 atoms): 772 to 2,103 s each on 4 vCPUs (AMD EPYC, Intel Xeon).", "relaxation of the sheet on the film with PET-MAD and D3, 16 runs (157 atoms): 383 to 589 s each on 4 vCPUs (AMD EPYC, Intel Xeon).", "r²SCAN+rVV10 relaxation of the stack in our DFT code, 16 runs (157 atoms): 59 to 190 s each on 16 vCPUs (AMD EPYC, Intel Xeon)."]}